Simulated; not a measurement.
{"formula": "Ba2CaTeO6", "space_group": "Fm-3m", "property": "point defect", "of": {"defect": "Li on Ca's site"}, "method": {"name": "HSE06 supercell at one k-point, with the atoms held where r²SCAN left them after a search in PBEsol, and corrected for its size", "program": "VASP 6.6.1, with our DFT code for the band gap and the permittivities, and pydefect 0.10.1 for the correction", "known_error": "Only two deep acceptors' levels were checked, which were 0.06 and 0.13 eV deeper than measured; it binds localised holes less deeply than our study in r²SCAN, by up to 2 eV in the widest gaps."}, "notes": ["Charges from +1 to −1 were calculated, in a supercell of 60 atoms whose images lie 10.3 Å apart. There, at one mean-value k-point, away from Γ, VASP relaxed nine defect structures with PBEsol, and then, with r²SCAN, the best at each charge that the defect held. A relaxation stops, often at its first step in the second functional, once it is predicted to gain under 4 meV more in the first or 8 meV in the second, and that gain is counted. One that runs out of steps may have up to 50 meV left. The size correction (after Kumagai and Oba) uses a static permittivity of 17.1.", "VASP then ran HSE06 on three of the defect's structures and on the perfect cell, with the atoms held. Those are the states that were stable in r²SCAN or might become so, and the hybrid hasn't tested any other charge. The valence-band top is the perfect cell's highest level, moved by r²SCAN's step from its k-point to the true top, and the gap of 5.2 eV is HSE06's by our DFT code. These values leave out spin–orbit coupling, which hardly changes the ground state's gap.", "This Li has no valence electron left to give once the defect's charge is −1, so at +1 the further holes are on the host's atoms. Only the nearest neighbours are listed, so longer bonds may be left out.", "The remaining notes are on the crystal's structure and ground state.", "The gap in r²SCAN is typically 20 to 30% too narrow, by our tests."], "caution": "Some of these results are doubtful; see the notes after them.", "values": {"host_band_gap_eV": 5.22, "stable_charges": null, "transition_levels": [{"charges": "+1/0", "above_valence_band_eV": null, "below_conduction_band_eV": null}, {"charges": "0/-1", "above_valence_band_eV": null, "below_conduction_band_eV": null}]}, "structure": {"cell": {"a": 8.409}, "sites": [["Ba", "8c", 0.25, 0.25, 0.25], ["Ca", "4a", 0, 0, 0], ["Te", "4b", 0.5, 0.5, 0.5], ["O", "24e", 0.2705, 0, 0]], "relaxed_in": "r²SCAN", "starting_structure": "a calculated one from the Materials Project"}, "ground_state": {"method": "r²SCAN", "program": "our DFT code", "energy_above_hull_meV_per_atom": 0, "magnetic_order": "none"}, "notes_on_the_results": {"notes": ["As the Fermi level rises through the gap, the defect's charge seems to go from +1 to 0, then −1. (+1/0) isn't settled: at a charge of 0, the study in r²SCAN, with self-interaction taken out, traps its hole, and the hybrid binds it less than that study does, and by under 0.6 eV if at all, on a structure from that study. The charge of +1 may not be stable at all, since the state at a charge of 0 may lie lower. (0/−1) isn't settled: at a charge of 0, the study in r²SCAN, with self-interaction taken out, traps its hole, and the hybrid binds it less than that study does, and by under 0.6 eV if at all, on a structure from that study. Whatever that state's energy, the charges +1 and −1 cross 0.41 eV above the valence-band top and 4.81 eV below the conduction-band bottom, so the acceptor level is at least that deep.", "Counting from the valence-band top, the study from r²SCAN's energies, in the same gap, has (0/−1) at 0.81 eV. That study's energy at a charge of 0 isn't plain r²SCAN's, whose self-interaction tends to spread a carrier. The trapped hole's energy is taken from its orbital, as calculated in the same structure without that carrier.", "At a charge of −1, it has 6 O at 2.22 to 2.30 Å, where Ca had 6 O at 2.27 Å. At a charge of +1, it has 5 O at 1.99 to 2.39 Å, where Ca had 6 O at 2.27 Å (of which 1 O is now 2.84 Å away), and lies 0.3 Å off the site, and 2 O atoms have moved 0.6 to 0.8 Å off their sites, and two O have formed a bond of 1.55 Å.", "With self-interaction taken out, the study in r²SCAN traps a hole 0.81 eV from the valence-band top, at a charge of 0. Methods can differ by half an eV or more on such a carrier, even on one structure.", "These further numbers aren't settled. A state at a charge of 0 isn't counted, since a carrier is bound less than in r²SCAN with its self-interaction taken out. If it is counted, then by HSE06's own states, at +1, 0 and −1, (+1/0) lies 0.37 eV above the valence-band top, and (0/−1) lies 0.44 eV above the valence-band top.", "No starting structure put a second hole into the first one's distortion, so a state with two may lie lower than any here, which would deepen its level or add one.", "HSE06 often makes so wide a gap too narrow, by a few tenths of an eV or, in the widest, by over 2 eV, so levels may lie further from one edge or both than is given, and one just inside the true gap may be missed."]}, "run_times": {"this_property": ["Our DFT code, HSE06 single point with band energies (10 atoms, 4×4×4 k-mesh, bands at 1 k-point): 30 s on 16 vCPUs (AMD EPYC).", "Our DFT code, r²SCAN single point with band energies (10 atoms, 5×5×5 k-mesh, bands at 4 k-points): 4 s on 4 vCPUs (AMD EPYC).", "Our DFT code, r²SCAN DFPT Γ-point phonons, permittivity and Born charges with their ground state (10 atoms, 4×4×4 k-mesh, further k-points of its own for the field's response): 63 s on 4 vCPUs (Intel Xeon Platinum 8488C).", "pydefect, finite-size charge corrections, 13 runs: 2 to 3 s each on 4 vCPUs, summing to 27 s.", "Its runs, timed or not, include those on the perfect crystal, and the semilocal search for the defect's structures."]}}